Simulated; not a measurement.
{"formula": "Ta3Cr8In", "space_group": "P3m1", "property": "optical response and colour of a metal", "method": {"name": "r²SCAN", "program": "dft", "known_error": "In our tests on 21 metals, its reflectance near 633 nm missed the measured one by 4 percentage points in the median, but by 19 to 28 in copper, TiN and AuAl₂, and in an earlier test by 38 in VN."}, "notes": ["The spectrum is that of independent particles, without local fields or spin–orbit coupling. The free electrons' damping isn't calculated, but taken as 0.1 eV. The transitions between bands are smeared by 0.1 eV, and their lifetimes, which would smooth peaks and dips, are left out.", "A reflectance is a flat surface's at normal incidence, and the colour is that of its mirror reflection in daylight. They and ε are means over polarisations. The film is free-standing and has that mean ε, and the sunlight is AM1.5G. The sphere is far smaller than the wavelength, and a value for a range is a mean over photon energy.", "The lowest plasmon is taken as the first energy at which ε₁ rises through zero with an ε₂ under 2, or under 5 if that zero is sharp. The strongest peak of energy loss can lie far higher. Over 8 eV ε₁ often grazes zero, so the plasmon can be many eV wide, and another zero could have counted. Its energy hasn't been tested against measurement.", "The remaining notes are on the crystal's structure and ground state.", "r²SCAN puts the magnetic metals Cr, Fe and Co too low in energy beside many of their compounds, so one that has been made can seem unstable, most of all where that element is among its competing phases."], "values": {"unscreened_plasma_energy_of_free_electrons_eV": 2.73, "least_unscreened_plasma_energy_over_polarisations_eV": 2.35, "polarisation_of_plasmon_and_onset": "across c", "lowest_plasmon_eV": 20.37, "interband_onset_eV": null, "reflectance_percent": {"450 nm": 61, "550 nm": 61, "633 nm": 59, "650 nm": 59}, "permittivity_at_633_nm": {"ε1": 7.8, "ε2": 34}, "interband_ε2": {"0.5 eV": 89, "0.75 eV": 59, "1 eV": 54, "1.25 eV": 41, "1.5 eV": 34, "2 eV": 34, "3 eV": 24, "5 eV": 11}, "colour_CIELAB": {"L*": 82, "a*": 0, "b*": -1, "C*": 1}, "sunlight_absorbed_by_an_opaque_piece_percent": 38, "daylight_through_a_10_nm_film_percent": 12, "width_of_hyperbolic_range_eV": 0.0, "absorption_of_a_small_sphere_in_water_um2_per_um3": {"400 to 700 nm": 8.6, "700 to 1350 nm": 3.4}, "mean_interband_ε2_from_800_to_2500_nm": 53}, "structure": {"cell": {"a": 4.874, "c": 8.023}, "sites": [["Ta", "1a", 0, 0, 0], ["Ta", "1a", 0, 0, 0.3756], ["Ta", "1b", "1/3", "2/3", 0.4955], ["Cr", "1c", "2/3", "1/3", 0.4378], ["Cr", "1c", "2/3", "1/3", 0.9391], ["Cr", "3d", 0.4969, 0.5031, 0.1893], ["Cr", "3d", 0.8358, 0.1642, 0.6842], ["In", "1b", "1/3", "2/3", 0.8728]], "relaxed_in": "r²SCAN", "starting_structure": "a guess, made by putting other elements into a known structure and scaling its cell"}, "ground_state": {"method": "r²SCAN", "program": "dft", "energy_above_hull_meV_per_atom": 163, "magnetic_order": "none"}, "notes_on_the_results": {"notes": ["The free electrons' plasma energy is 2.73 eV (2.9 across c and 2.3 along c). The plasmon is given for light polarised across c, where the crystal conducts best. That polarisation's ε₁ first rises through zero at 0.28 eV, but with an ε₂ of 112 that is too damped to count as a plasmon. The lowest zero that is sharp, or has little loss, is the plasmon at 20.37 eV.", "For light polarised across c, the ε₂ of the transitions between bands is already over 1 at 0.3 eV, the lowest energy that is looked at, so no onset is given. A clear window, in which it stays under 1 just above the plasmon, is looked for only where the plasmon lies under 5 eV.", "At 633 nm, depending on the polarisation, it reflects 60% across c and 57% along c, a contrast of 3 points.", "The absorption of a small sphere of it in water has no strong, clear peak between 0.5 and 5 eV, but rises to 43 μm² per μm³ by 5 eV. The sphere's plasmon needs ε₁ near −3.5 and a small ε₂.", "From 2.49 eV to 2.59 eV, ε₁ is negative for one polarisation and positive for another. But to count as hyperbolic it has to be larger in size than ε₂ in both, and no such range is 0.05 eV wide. Within that stretch it comes nearest at 2.55 eV, where ε is 1.2 + 31i across c and −1.1 + 32i along c."]}, "run_times": {"this_property": ["r²SCAN single point with independent-particle optics (12 atoms, 450 k-points, 190 bands, k·p interpolation between the k-points): 2.9 min on 4 vCPUs (AMD EPYC)."]}}